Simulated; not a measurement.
{"formula": "Hf3PdAl3Si2", "space_group": "P-62m", "property": "plasma frequency and Fermi velocity", "method": {"name": "r²SCAN", "program": "The DFT code and BoltzTraP2 26.3.1", "known_error": "In our tests on 28 metals, its plasma frequencies missed the measured ones by 13% in the median and were mostly too high, most of all in the magnets Fe and FeSn, at 1.7 and 2.6 times the measured."}, "notes": ["BoltzTraP2 interpolated the bands from 312 irreducible k-points. The sums over the Fermi surface are at 300 K, without spin–orbit coupling. The plasma frequency is Drude's, unscreened. All electrons are taken to have one mean free path λ, which isn't calculated. Correlations that make electrons heavier are left out."], "structure": {"cell": {"a": 6.636, "c": 3.893}, "sites": [["Hf", "3f", 0.4247, 0, 0], ["Pd", "1a", 0, 0, 0], ["Al", "3g", 0.7541, 0, 0.5], ["Si", "2d", "1/3", "2/3", 0.5]], "relaxed_in": "r²SCAN", "starting_structure": "a calculated one from the Alexandria database"}, "values": {"plasma_frequency_eV": 3.08, "rms_fermi_velocity_1e5_m_per_s": 3.14, "resistivity_times_mean_free_path_1e-16_ohm_m2": 19.1, "lowest_plasma_frequency_eV": 2.63, "highest_plasma_frequency_eV": 3.28, "resistivity_times_mean_free_path_along_best_axis_1e-16_ohm_m2": 18.6, "resistivity_times_mean_free_path_along_worst_axis_1e-16_ohm_m2": 20.2}, "ground_state": {"method": "r²SCAN", "program": "dft", "energy_above_hull_meV_per_atom": 93, "magnetic_order": "none"}, "notes_on_the_results": {"notes": ["The plasma frequency is 3.28 eV in the ab plane and 2.63 along c, with a root mean square of 3.08. On their own k-mesh, these sums have 0.61 states per eV and atom at the Fermi level.", "The resistivity times λ is 18.6 × 10⁻¹⁶ Ω m² in the ab plane and 20.2 along c, with a harmonic mean of 19.1."]}, "run_times": {"this_property": ["r²SCAN single point with band energies, 2 runs (9 atoms, 360 k-points): 24 s (bands at 56 k-points) and 33 s (bands at 126 k-points) on 4 vCPUs (Intel Xeon).", "r²SCAN single point with band energies, 3 runs (9 atoms, 360 k-points): from 22 s (bands at 312 k-points) to 35 s (bands at 320 k-points) on 16 vCPUs (Intel Xeon), summing to 79 s.", "BoltzTraP2, band interpolation and Boltzmann transport, 3 runs (9 atoms, 4 bands): from 6 s (56 irreducible k-points) to 6 s (312 irreducible k-points) on 4 vCPUs (AMD EPYC), summing to 18 s.", "Together these used 26 vCPU-minutes."]}}